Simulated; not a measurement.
{"formula": "HoMoC2", "space_group": "Pnma", "property": "orbital make-up of the electronic states", "method": {"name": "r²SCAN, with Löwdin's projections of the states", "program": "our DFT code", "known_error": "In our tests on 61 crystals, our DFT code and VASP agreed within 0.05 eV on a centre and 1 point on a share nine times in ten, but another choice of orbitals often changes a share by 10 to 60% of itself, and typically moves a centre by 0.1 eV, or by 0.3 for an early metal's d and 0.7 for a metal's p."}, "notes": ["Our DFT code projects the states on free atoms' orbitals, made orthogonal by Löwdin's method, and our own script averages over energy, so counts and shares are approximate.", "A shell's centre is the mean energy of the middle 80% of its filled states, over all its element's atoms, and its marks are the means around their 10% and 90% points. Its count includes its share of the bonds, so a formally empty shell has one too.", "Energies are from the Fermi level, and states are counted down to −17 eV. A shell may have gaps between its marks, so its centre is a mean and needn't be a level. Weight in a distant band can pull a mark far out, and the centre too.", "Densities of states are of both spins, and are converged to about 5%, except beside narrow peaks and in dips. Those at the Fermi level are averaged over about 0.1 eV, so beside a steep edge they take in its tail.", "The rest of the states lies in shells that aren't named, such as most elements' outer s, or in no orbital, as between the atoms. Most metals' empty p shells aren't projected on, so their neighbours' counts and shares take in part of that weight.", "The d shell of Ho is wide enough to take in part of the neighbours' states, so its weight in the filled states and at the Fermi level can be too high.", "The remaining notes are on the crystal's structure and ground state.", "Ho is calculated as trivalent, with its 4f electrons held in the core, so their moment and levels are left out. Its PAW file is pslibrary's, regenerated with an added f projector that was set by agreement with VASP."], "values": {"filled_shells": {"Ho 5d": {"electrons_per_atom": 2.1, "centre_eV": null, "lower_mark_eV": null, "upper_mark_eV": -0.8}, "Mo 4d": {"electrons_per_atom": 4.8, "centre_eV": null, "lower_mark_eV": null, "upper_mark_eV": -1.1}, "C 2p": {"electrons_per_atom": 3.1, "centre_eV": -3.42, "lower_mark_eV": -5.2, "upper_mark_eV": -1.2}}, "states_at_the_fermi_level_per_eV_per_atom": 0.34, "mean_states_per_eV_per_atom_in_ranges_from_the_fermi_level": {"−1.5 to 0 eV": 0.31, "−0.3 to 0 eV": 0.28, "0 to 0.3 eV": 0.39, "0 to 1.5 eV": 0.35}, "shares_at_the_fermi_level_percent": {"Mo 4d": 45, "C 2p": 29, "Ho 5d": 21, "the rest": 4}, "states_at_the_fermi_level_per_eV_per_atom_of_its_element": {"Ho 5d": 0.29, "Mo 4d": 0.61, "C 2p": 0.2}}, "structure": {"cell": {"a": 5.679, "b": 3.366, "c": 10.731}, "sites": [["Ho", "4c", 0.0872, 0.25, 0.1377], ["Mo", "4c", 0.4001, 0.25, 0.8898], ["C", "4c", 0.1576, 0.25, 0.7528], ["C", "4c", 0.2243, 0.25, 0.4838]], "relaxed_in": "r²SCAN", "starting_structure": "a calculated one from the Materials Project"}, "ground_state": {"method": "r²SCAN", "program": "our DFT code", "energy_above_hull_meV_per_atom": 21, "magnetic_order_without_4f_moments": "none"}, "notes_on_the_results": {"notes": ["Part of Ho 5d lies far down, among the s bands, which pull its lower mark down to −10.8 eV, and can pull its centre too, which comes out at −4.03 eV, so neither is given as a value.", "Part of Mo 4d lies far down, among the s bands, which pull its lower mark down to −8.7 eV, and can pull its centre too, which comes out at −3.92 eV, so neither is given as a value.", "Within 1.5 eV of the Fermi level the density of states, per eV and atom and averaged over about 0.1 eV, is highest (0.58) at +1.40 eV. Within 1.5 eV of the Fermi level it is lowest (0.17) at +0.75 eV."]}, "run_times": {"this_property": ["Our DFT code, r²SCAN single point with density of states (16 atoms, 264 k-points, 1,440-point k-mesh for the density of states): 52 s on 16 vCPUs (AMD EPYC)."]}}